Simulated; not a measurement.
{"formula": "V2CoRh", "space_group": "P4/mmm", "property": "optical response and colour of a metal", "method": {"name": "r²SCAN", "program": "dft", "known_error": "In our tests on 21 metals, its reflectance near 633 nm missed the measured one by 4 percentage points in the median, but by 19 to 28 in copper, TiN and AuAl₂, and in an earlier test by 38 in VN."}, "notes": ["The spectrum is that of independent particles, without local fields or spin–orbit coupling. The free electrons' damping isn't calculated, but taken as 0.1 eV. The transitions between bands are smeared by 0.1 eV, and their lifetimes, which would smooth peaks and dips, are left out.", "A reflectance is a flat surface's at normal incidence, and the colour is that of its mirror reflection in daylight. They and ε are means over polarisations. The film is free-standing and has that mean ε, and the sunlight is AM1.5G. The sphere is far smaller than the wavelength, and a value for a range is a mean over photon energy.", "These are the figures of the magnetic order that is given, and can change much with that order. The plasma energy and colour can be far off if the moments are false.", "The lowest plasmon is taken as the first energy at which ε₁ rises through zero with an ε₂ under 2, or under 5 if that zero is sharp. The strongest peak of energy loss can lie far higher. Over 8 eV ε₁ often grazes zero, so the plasmon can be many eV wide, and another zero could have counted. Its energy hasn't been tested against measurement.", "The remaining notes are on the crystal's structure and ground state.", "r²SCAN puts the magnetic metals Cr, Fe and Co too low in energy beside many of their compounds, so one that has been made can seem unstable, most of all where that element is among its competing phases.", "r²SCAN can give a metal moments that are too large, or that the real one lacks, and can choose the wrong order."], "values": {"unscreened_plasma_energy_of_free_electrons_eV": 5.21, "least_unscreened_plasma_energy_over_polarisations_eV": 3.97, "polarisation_of_plasmon_and_onset": "across c", "lowest_plasmon_eV": 12.05, "interband_onset_eV": null, "reflectance_percent": {"450 nm": 64, "550 nm": 60, "633 nm": 61, "650 nm": 62}, "permittivity_at_633_nm": {"ε1": 0.88, "ε2": 34}, "interband_ε2": {"0.5 eV": 70, "0.75 eV": 41, "1 eV": 35, "1.25 eV": 33, "1.5 eV": 40, "2 eV": 33, "3 eV": 26, "5 eV": 8.9}, "colour_CIELAB": {"L*": 82, "a*": 1, "b*": -2, "C*": 2}, "sunlight_absorbed_by_an_opaque_piece_percent": 36, "daylight_through_a_10_nm_film_percent": 12, "width_of_hyperbolic_range_eV": 0.0, "absorption_of_a_small_sphere_in_water_um2_per_um3": {"400 to 700 nm": 8.3, "700 to 1350 nm": 3.7}, "mean_interband_ε2_from_800_to_2500_nm": 40}, "structure": {"cell": {"a": 2.704, "c": 6.916}, "sites": [["V", "2g", 0, 0, 0.2363], ["Co", "1c", 0.5, 0.5, 0], ["Rh", "1d", 0.5, 0.5, 0.5]], "relaxed_in": "r²SCAN", "starting_structure": "a calculated one from the Alexandria database"}, "ground_state": {"method": "r²SCAN", "program": "dft", "energy_above_hull_meV_per_atom": 79, "magnetic_order": "antiferromagnetic"}, "notes_on_the_results": {"notes": ["The free electrons' plasma energy is 5.21 eV (5.7 across c and 4.0 along c). The plasmon is given for light polarised across c, where the crystal conducts best. That polarisation's ε₁ first rises through zero at 1.07 eV, but with an ε₂ of 31 that is too damped to count as a plasmon. The lowest zero that is sharp, or has little loss, is the plasmon at 12.05 eV.", "For light polarised across c, the ε₂ of the transitions between bands is already over 1 at 0.3 eV, the lowest energy that is looked at, so no onset is given. A clear window, in which it stays under 1 just above the plasmon, is looked for only where the plasmon lies under 5 eV.", "At 633 nm, depending on the polarisation, it reflects 62% across c and 60% along c, a contrast of 2 points.", "The absorption of a small sphere of it in water has no strong, clear peak between 0.5 and 5 eV, but rises to 49 μm² per μm³ by 5 eV. The sphere's plasmon needs ε₁ near −3.5 and a small ε₂.", "From 2.30 eV to 3.03 eV, ε₁ is negative for one polarisation and positive for another, and that is the widest of several such stretches. But to count as hyperbolic it has to be larger in size than ε₂ in both, and no such range is 0.05 eV wide. Within that stretch it comes nearest at 2.60 eV, where ε is −6.1 + 34i across c and 4.9 + 27i along c."]}, "run_times": {"this_property": ["r²SCAN single point with independent-particle optics (8 atoms, 2,016 k-points, 1,008-point k-mesh for the optics, 137 bands, k·p interpolation between the k-points, spin-polarised): 59 s on 16 vCPUs (AMD EPYC)."]}}